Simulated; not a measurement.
{"formula": "Ag2Te2Se5", "space_group": "Ima2", "property": "Bader charges", "method": {"name": "r²SCAN+rVV10, with Bader's analysis of the density", "program": "our DFT code", "known_error": "In our tests on over 100 crystals, our DFT code's and VASP's mean charges of an element differed by 0.01 e in the median, and by about 0.3 e at most, in perchlorates, where our DFT code's match a calculation with all the electrons."}, "notes": ["Sites are numbered by element in the order of the structure's list, and are given only where an element's atoms differ by 0.05 e or more.", "A Bader charge is not an oxidation state: in a salt it's usually smaller, and in an alloy it also counts how the atoms share the space.", "Our own script averages the atoms' charges, and gives any maximum of the density on a bond between two like atoms of a non-metal or metalloid to those atoms.", "The values leave out spin–orbit coupling.", "The remaining notes are on the crystal's structure and ground state.", "r²SCAN+rVV10 puts Cu's and Ag's filled d levels too high, so such a compound's gap is typically 0.6 to 1.1 eV too narrow, and can close."], "caution": "The crystal's structure or ground state is in some doubt; see the notes after the results.", "structure": {"cell": {"a": 17.647, "b": 6.85, "c": 8.263}, "sites": [["Ag", "8c", 0.1303, 0.06, 0], ["Te", "4a", 0, 0, 0.4825], ["Te", "4b", 0.25, 0.5558, 0.9638], ["Se", "4b", 0.25, 0.2407, 0.116], ["Se", "8c", 0.0566, 0.2346, 0.2885], ["Se", "8c", 0.138, 0.7096, 0.1126]], "relaxed_in": "r²SCAN+rVV10", "starting_structure": "a calculated one from the Alexandria database"}, "values": {"mean_charges_e": {"Ag": 0.34, "Te": 0.8, "Se": -0.45}, "charges_of_unlike_sites_e": {"Se1": -0.45, "Se2": -0.49, "Se3": -0.42}, "mean_basin_volumes_Å3": {"Ag": 23.2, "Te": 26.7, "Se": 29.9}}, "ground_state": {"method": "r²SCAN+rVV10", "program": "our DFT code", "energy_above_hull_meV_per_atom": 75, "magnetic_order": "none"}, "notes_on_the_results": {"notes": ["The remaining notes are on the crystal's structure and ground state.", "The ground state's band edges weren't searched for again with spin–orbit coupling, so its gap with that may be too wide."]}, "run_times": {"this_property": ["Our DFT code, r²SCAN+rVV10 single point with Bader charges (18 atoms, 96 k-points): 1.8 min on 16 vCPUs (Intel Xeon)."]}}